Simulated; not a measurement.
{"formula": "SrCrO4", "space_group": "P2_1/c", "property": "relaxed structure and ground state", "method": {"name": "rev-vdW-DF2", "program": "VASP 6.6.1", "in_general": "The crystal is relaxed with density functional theory in VASP, a plane-wave PAW code, using rev-vdW-DF2, a nonlocal van der Waals functional, with spin. DFT starts from a learned potential's guess (PET-MAD or PET-OMat) where that lies near the starting structure, and from the starting structure too where the guess goes far. A few collinear magnetic orders are tried wherever a moment survives, and the relaxation keeps the starting symmetry unless such an order lowers it. All this is at 0 K, for perfectly ordered crystals, without zero-point energy, spin–orbit coupling or a Hubbard U. VASP gives the energies, forces and stresses, and our own optimiser moves the atoms and the cell, with the stress corrected for the finite cutoff."}, "values": {"volume_Å3_per_atom": 14.34, "density_g_per_cm3": 3.93, "formation_energy_eV_per_atom": -2.567, "band_gap_eV": 2.74, "least_direct_gap_eV": 2.77, "magnetic_order": "none"}, "structure": {"cell": {"a": 6.738, "b": 7.402, "c": 8.602, "beta": 126.65}, "sites": [["Sr", "4e", 0.1691, 0.1581, 0.2717], ["Cr", "4e", 0.3138, 0.6653, 0.1981], ["O", "4e", 0.1213, 0.6601, 0.6198], ["O", "4e", 0.2007, 0.5045, 0.2583], ["O", "4e", 0.3313, 0.601, 0.0236], ["O", "4e", 0.4027, 0.2204, 0.1194]], "relaxed_in": "rev-vdW-DF2", "starting_structure": "a measured one from the Crystallography Open Database", "before_relaxation": {"space_group": "P2_1/c", "cell": {"a": 6.741, "b": 7.375, "c": 8.591, "beta": 126.77}, "sites": [["Sr", "4e", 0.1699, 0.159, 0.2719], ["Cr", "4e", 0.3108, 0.6649, 0.1977], ["O", "4e", 0.1177, 0.6627, 0.6201], ["O", "4e", 0.2022, 0.5055, 0.2584], ["O", "4e", 0.3275, 0.6012, 0.0256], ["O", "4e", 0.4105, 0.2179, 0.1224]]}}, "measured": ["Measured at an unlisted temperature: a = 6.741 Å, b = 7.375 Å, c = 8.591 Å and β = 126.77° (Effenberger and Pertlik, Zeitschrift für Kristallographie, 1986; COD 9014695). The relaxed volume is 0.6% larger. In the measured cell, the relaxed fractional coordinates put every atom within 0.05 Å of its measured place."], "notes_on_the_results": {"notes": ["Relaxed SrCrO₄: space group P2_1/c, 24 atoms in the primitive cell, 14.34 Å³ per atom, 3.93 g/cm³", "Neighbours: Sr has 9 O at 2.57 to 2.95 Å [1 more O at 3.28 Å]. Cr has 4 O (2 at 1.64, 1 at 1.65 and 1 at 1.66 Å) [CrO₄ tetrahedron, angles 106 to 112°]. O1 has 1 Cr at 1.66 Å and 3 Sr (1 at 2.62, 1 at 2.70 and 1 at 2.95 Å). O2 has 1 Cr at 1.65 Å and 2 Sr at 2.58 and 2.61 Å. O3 has 1 Cr at 1.64 Å and 2 Sr at 2.60 and 2.75 Å. O4 has 1 Cr at 1.64 Å and 2 Sr at 2.57 and 2.62 Å. The shortest Sr–Cr distance is 3.34 Å.", "Formation energy: −2.567 eV per atom, from fcc Sr (space group Fm-3m), antiferromagnetic bcc Cr (space group Im-3m) and O₂ molecules.", "Magnetism: no moments survive from a start with parallel spins.", "Band gap (rev-vdW-DF2): 2.74 eV, indirect, from the zone-boundary point k = (0.5, 0, 0) to a point near k = (0.1, 0.17, 0.13). The least direct gap is 2.77 eV, at a point near k = (0.5, 0.09, 0). Here k is in the reciprocal axes of the conventional cell."]}, "run_times": {"this_calculation": ["The learned potential PET-OMat, first guess at the structure, which DFT may not use (24 atoms): 11 s on 4 vCPUs (AMD EPYC).", "VASP, rev-vdW-DF2 single point, 2 runs (24 atoms): 2.4 min (16 k-points, spin-polarised, light settings) and 4.0 min (60 k-points) on 32 vCPUs (AMD EPYC).", "The learned potential PET-OMat, finite-difference Hessian to precondition DFT's relaxation (24 atoms): 12 s on 4 vCPUs (AMD EPYC).", "VASP, rev-vdW-DF2 relaxation (24 atoms, 16 k-points, 4 steps): 5.1 min on 32 vCPUs (AMD EPYC).", "VASP, rev-vdW-DF2 single point with band energies (24 atoms, 36 k-points, bands at 143 k-points): 16 min on 32 vCPUs (AMD EPYC).", "Together these used 15 vCPU-hours."]}}